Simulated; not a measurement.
{"formula": "Fe3Co8Ga5", "space_group": "R-3m", "property": "magnetic ground state among collinear orders", "method": {"name": "r²SCAN", "program": "dft", "known_error": "On metals of V to Ni other than oxides and halides in our tests, it told rightly whether a magnet has a net moment or is an antiferromagnet in 82 of 96, made strong magnets' net moments 14% too large on average, and gave moments to 13 of 22 that have no magnetic order. Its competing phases and elements may have used one too. Put on one zero, their energies agreed within 0.13 meV per atom in nine of ten, but about one magnetic run in fifty ended in another state."}, "notes": ["The moments are spins alone, and a site's is that within a sphere whose radius is about 0.4 of its atom's shortest bond.", "A label such as Fe1 counts that element's sites, in the structure's order.", "r²SCAN puts the magnetic metals Cr, Fe and Co too low in energy beside many of their compounds, so one that has been made can seem unstable, most of all where that element is among its competing phases.", "r²SCAN can give a metal moments that are too large, or that the real one lacks, and can choose the wrong order."], "caution": "Some of these results are doubtful; see the notes after them.", "structure": {"cell": {"a": 4.021, "c": 39.486}, "sites": [["Fe", "3a", 0, 0, 0], ["Fe", "6c", 0, 0, 0.2506], ["Co", "6c", 0, 0, 0.0622], ["Co", "6c", 0, 0, 0.1872], ["Co", "6c", 0, 0, 0.3125], ["Co", "6c", 0, 0, 0.4372], ["Ga", "3b", 0, 0, 0.5], ["Ga", "6c", 0, 0, 0.1234], ["Ga", "6c", 0, 0, 0.3748]], "relaxed_in": "r²SCAN", "starting_structure": "a guess, made by putting other elements into another crystal's structure, and relaxing or resizing it with learned potentials"}, "values": {"magnetic_order": "antiferromagnetic", "kind_of_order_is_decided_in_this_method": true, "net_moment_μB_per_formula_unit": 0.0, "site_moments_μB": {"Fe1": [2.94, -2.94], "Fe2": [3.0, -3.0], "Co1": [1.33, -1.33], "Co2": [0.94, -0.94], "Co3": [1.37, -1.37], "Co4": [1.27, -1.27], "Ga2": [0.03, -0.03], "Ga3": [0.06, -0.06]}, "list_of_orders": [{"order": "the ground state's order (spins opposed in none of the Co3–Fe2 pairs at 2.45 Å, none of the Co1–Fe2 pairs at 2.46 Å, none of the Co1–Co4 pairs at 2.84 Å and all of the Co2–Co2 pairs at 2.84 Å)", "energy_meV_per_magnetic_atom": -5.1}, {"order": "parallel spins", "energy_meV_per_magnetic_atom": 0}, {"order": "spins opposed in all of the Co3–Fe2 pairs at 2.45 Å, none of the Co1–Fe2 pairs at 2.46 Å, none of the Co1–Co4 pairs at 2.84 Å and none of the Co2–Co2 pairs at 2.84 Å", "energy_meV_per_magnetic_atom": 87}]}, "ground_state": {"method": "r²SCAN", "program": "dft", "energy_above_hull_meV_per_atom": 7}, "notes_on_the_results": {"notes": ["By their coarse meshes of k-points, the list's energies can be several meV off.", "Spins are parallel out to 2.50 Å, and opposed in all of the Co2–Co2 pairs at 2.83 Å and in none of the Co1–Co3 pairs at 2.84 Å.", "This is the lowest state found from 47 collinear starts. The list's distances and energies, per Fe or Co atom, are from rougher runs with fewer k-points, on the structure relaxed from parallel spins. With the two compared states relaxed and with the full k-points, this state lies 6.8 meV per Fe or Co atom below parallel spins. The list leaves out further states, from +109 up."]}}